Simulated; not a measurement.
{"formula": "MgInBr3", "space_group": "Pnma", "property": "surface energy and band edges", "of": {"face": "(0 0 1)", "termination": "Br, with In at 0.54 Å beneath it as cut"}, "method": {"name": "r²SCAN+rVV10 on a slab, with HSE06 for the band edges that are marked so", "program": "dft", "known_error": "In our tests on ten faces, ionisation energies were on average 0.4 eV off in HSE06 and 0.8 in r²SCAN, and up to 1.1 and 1.7 too low (MgO), and seven faces' affinities 0.3 and 0.4 eV off on average, and up to 0.9 and 1.2; the surface energy is untested."}, "notes": ["The cut breaks 16.2 In–Br (3.44 to 3.47 Å) bonds per nm², for the two new faces together.", "The slab is bare and stoichiometric. A learned potential (PET-OMat) chose its cut and starting positions, from which r²SCAN+rVV10 relaxed it, with its middle held. A reconstruction may have been missed.", "The remaining notes are on the crystal's structure and ground state.", "The gap of a halide in r²SCAN+rVV10 is typically 25 to 35% too narrow, by our tests."], "structure": {"cell": {"a": 9.415, "b": 3.926, "c": 15.235}, "sites": [["Mg", "4c", 0.1612, 0.25, 0.0553], ["In", "4c", 0.4666, 0.25, 0.8248], ["Br", "4c", 0.0241, 0.25, 0.8982], ["Br", "4c", 0.1725, 0.25, 0.4977], ["Br", "4c", 0.2752, 0.25, 0.2108]], "relaxed_in": "r²SCAN+rVV10", "starting_structure": "a measured one from the Crystallography Open Database", "slab": {"atoms": 40, "thickness_A": 30.5, "surface_cell": {"a": 3.93, "b": 9.41, "gamma": 90.0}}}, "values": {"surface_energy_J_per_m2": 0.18, "ionisation_energy_eV": 5.72, "electron_affinity_eV": 3.67, "ionisation_energy_hse06_eV": 5.93, "electron_affinity_hse06_eV": 3.48, "gap_at_face_eV": 2.06, "tensile_surface_stress_averaged_over_directions_N_per_m": 0.0, "outer_atoms_move_out_from_slab_middle_A": {"Br": 0.01}}, "ground_state": {"method": "r²SCAN+rVV10", "program": "dft", "energy_above_hull_meV_per_atom": 4, "magnetic_order": "none"}, "run_times": {"this_property": ["The learned potential PET-OMat, first guess at the structure, which DFT may not use (20 atoms): 10 s on 4 vCPUs (AMD EPYC).", "The learned potential PET-OMat, screening and relaxations of candidate slabs, 3 runs (at most 128 atoms): from 75 s (1 face) to 10 min (13 faces) on 16 vCPUs (AMD EPYC), summing to 13 min.", "r²SCAN+rVV10 relaxation in a fixed cell, 8 runs (cell with vacuum): from 17 s (20 atoms, 10 k-points, 6 steps) to 88 s (60 atoms, 10 k-points, 6 steps) on 16 vCPUs, summing to 6.0 min.", "r²SCAN+rVV10 single point, 6 runs: from 32 s (20 atoms, 36 k-points) to 82 s (40 atoms, 4 k-points, cell with vacuum) on 4 vCPUs (Intel Xeon), summing to 4.6 min.", "r²SCAN+rVV10 single point, 9 runs (cell with vacuum): from 10 s (40 atoms, 4 k-points) to 1.9 min (60 atoms, 12 k-points) on 16 vCPUs, summing to 6.8 min.", "r²SCAN+rVV10 single point with band energies, 4 runs (bands at 21 k-points, cell with vacuum): from 64 s (40 atoms, 18 k-points) to 2.1 min (60 atoms, 12 k-points) on 16 vCPUs (Intel Xeon), summing to 7.0 min.", "r²SCAN+rVV10 single point with band energies (20 atoms, 24 k-points, bands at 1 k-point): 38 s on 4 vCPUs (Intel Xeon).", "HSE06 single point with band energies (20 atoms, 24 k-points, bands at 2 k-points): 22 s on 32 vCPUs (Intel Xeon).", "HSE06 single point, 4 runs (cell with vacuum): from 42 s (20 atoms, 8 k-points) to 2.7 min (40 atoms, 4 k-points) on 16 vCPUs (Intel Xeon), summing to 8.0 min.", "Together these used 11 vCPU-hours.", "These runs were for 4 cuts of its faces together."]}}